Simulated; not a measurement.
{"fragment": "SiHCl2", "formula": "SiHCl2", "covered_by": "Si*, 3 in the cell, or 2.6 a nm²", "face": "NiSi(111)", "about": "Part of a network of reactions for the thermal atomic layer deposition of NiSi on itself. The slab was cut from the crystal at rev-vdW-DF2's lattice (a = 5.156, b = 3.364, c = 5.600 Å), and is 8.2 Å thick, with its lowest 57% of atoms held and Ni and Si outermost. In rev-vdW-DF2 it had the lowest surface energy, by only 1 to 3%, of 39 endings of 9 low-index faces that aren't polar, each in its smallest cell, at chemical potentials midway between those of the film's equilibria with its two neighbouring solids. In rev-vdW-DF2's tests of this slab with Cl, CO and an adatom, a finer k-mesh than the energies' moved an energy of adsorption by up to 0.01 eV (0.8%), a wider cell (where the site was the same) by 0.009 eV (0.7%), and more held layers by 0.03 eV (2.3%), where the percentages are of those energies' mean size.", "method": "Plane-wave PAW DFT in our DFT code. rev-vdW-DF2 made the structures and vibrations, from starts that learned potentials proposed, and r²SCAN+rVV10, optB88-vdW and RPBE are single points on those structures. optB88-vdW is close kin to rev-vdW-DF2, so their agreement shows little. RPBE has no dispersion, so it binds large fragments too weakly, to the slab and to each other. A star marks what is adsorbed. Energies are electronic, with no zero-point energy unless they say so. PET-MAD ran with D3 dispersion. The slab is Ni42Si48, with its lowest 51 atoms held, in a cell of 1.16 nm² by 25 Å, with a dipole correction. Its k-mesh is 2×2 shifted for structures and 3×3 shifted for energies, which are extrapolated from a Gaussian smearing of 0.2 eV. Each energy had a search for lower electronic states. rev-vdW-DF2's also tested for a magnet, and the other methods have spin only where it found one. In a bond or a structure the slab's atoms are marked (s) and the layer's (l), and z is from the slab's highest atom under the layer alone. Atoms count as bonded within 1.22 times the sum of their covalent radii plus 0.1 Å, and hollows of different stacking aren't told apart. Wavenumbers are with the slab held still, so by the reduced mass the stretch of a bond to one of its atoms is too low, by up to about half where that atom is much the lighter. The layer is held still too, so the stretch of a heavy atom's bond to one of its light atoms can be several times too low. The layer serves as the surface. Its atoms stay near their places in the lowest arrangement found in which all touch the slab, and none of the slab's moves by over about 1.8 Å. Each energy is taken against that layer alone. Whatever the equation names is added to the whole layer. Whether such a layer would form, or last at a process's temperature, isn't tested here.", "the_layer_alone_in_rev-vdW-DF2": {"copies_by_their_bonds": {"Si to 2 Ni and 3 Si": 3}}, "known_errors": ["Against 9 binding energies of H, O and small molecules on Ru, Rh and Ir, derived from measurements, the mean absolute error was 0.33 eV (29% of the mean size) in rev-vdW-DF2, 0.49 (43%) in r²SCAN+rVV10, 0.33 (29%) in optB88-vdW and 0.29 (25%) in RPBE. In rev-vdW-DF2, all of them were too strong. RPBE's error is mostly that of NH₃ and two alkanes, which it binds too weakly or not at all. In rev-vdW-DF2, 7 differences between them of over 0.2 eV (0.61 on average) were 25% off, and 100% had the right sign. So rev-vdW-DF2 missed our pass mark (0.2 eV and 25%, with differences under 50% off and 85% right in sign). Trends between faces are barely tested. No measured case had a halogen, a precursor or a large ligand, or was on Mo or a compound.", "That check is of clean faces. Among spectators only two values were checked, water's binding among O on Ru and CO's barrier to burning among O on Rh (with 0.44 of a layer, against the measured 0.5), and the mean absolute error was 0.18 eV (20% of the mean size) in rev-vdW-DF2, 0.33 (37%) in r²SCAN+rVV10, 0.18 (21%) in optB88-vdW and 0.27 (30%) in RPBE. These are too few for a pass.", "A lower arrangement may exist. A fragment that is no step's reactant has seldom had such a start.", "Of 161 random states and tops on covered faces, a search twice as long from another seed found one lower by over 0.1 eV for 29 (18%), by 1.12 eV at most, and only a higher one for 25. It found one for 1 of the 2 that had none.", "In 14 random cases with no spin in the narrower cells, VASP's r²SCAN+rVV10 gave the saddles' heights over their two ends within 0.008 eV of this program's on average (1.0% of their mean size), and 0.04 eV at worst."], "search": "The learned potential PET-MAD relaxed 112 starts, and then 64 changes to the lowest. Another learned potential relaxed the lowest again, with more starts. DFT relaxed 5 of the proposed structures.", "reaction": "2 HCl(g) + SiH4(g) → SiHCl2* + 2.5 H2(g)", "its_energy_eV": {"covered": {"rev-vdW-DF2": -2.34, "r²SCAN+rVV10": -2.46, "optB88-vdW": -2.44, "RPBE": -1.67, "range": "0.79 eV, 35% of their mean size (0.12 eV without RPBE)", "signs": "agree"}, "clean": {"rev-vdW-DF2": -2.65, "r²SCAN+rVV10": -2.81, "optB88-vdW": -2.76, "RPBE": -1.89}}, "rise_from_the_clean_face_eV": {"rev-vdW-DF2": 0.31, "r²SCAN+rVV10": 0.35, "optB88-vdW": 0.32, "RPBE": 0.23, "range": "0.12 eV, 40% of their mean size (0.04 eV without RPBE)", "signs": "agree"}, "in_rev-vdW-DF2": {"bonded": "Si to 1 Si", "bonded_on_the_clean_face": "Si to 1 Si", "bonds_to_the_slab_Å": {"Si2–Si(l)": [2.35]}, "own_bonds_Å": {"Cl1–Si2": 2.07, "Si2–H3": 1.49, "Si2–Cl4": 2.06}, "bader_charge_e": -0.08, "bader_charges_e": {"Cl1": -0.74, "Si2": 2.02, "H3": -0.62, "Cl4": -0.73}, "work_function_eV": {"the_layer_alone": 4.85, "with_it": 5.08}, "wavenumbers_cm-1": "16 27 30 96 99 189 294 489 539 697 739 2149", "structure_Å": "Cl1 0.00 0.00 3.21; Si2 -1.89 -0.65 2.65; H3 -2.80 0.53 2.73; Cl4 -2.56 -2.06 4.00; Si(l) -1.75 -1.69 0.55"}, "run_times": ["a search for a fragment's layers with the learned potential PET-MAD (111 atoms): 1,681 s on 16 vCPUs (AMD EPYC).", "anneals by molecular dynamics, and relaxations with a learned potential, and not DFT (93 atoms): 109 s on one shared H100.", "relaxations with a learned potential, and not DFT, 2 runs (93 to 97 atoms): 1 to 16 s each on one shared H100.", "rev-vdW-DF2 relaxation of a slab in our DFT code, 7 runs (93 to 97 atoms): 56 to 461 s each on 16 vCPUs (AMD EPYC, Intel Xeon).", "rev-vdW-DF2 single point on a slab in our DFT code, with a search for lower electronic states, 3 runs (93 to 97 atoms): 19 to 255 s each on 16 vCPUs (AMD EPYC).", "a search for a fragment's poses with the learned potential PET-MAD (97 atoms): 480 s on 16 vCPUs (AMD EPYC).", "r²SCAN+rVV10 single point on a slab in our DFT code, with a search for lower electronic states, 2 runs (93 to 97 atoms): 116 to 365 s each on 16 vCPUs (AMD EPYC, Intel Xeon).", "optB88-vdW single point on a slab in our DFT code, with a search for lower electronic states, 2 runs (93 to 97 atoms): 39 to 70 s each on 16 vCPUs (AMD EPYC).", "RPBE single point on a slab in our DFT code, with a search for lower electronic states, 2 runs (93 to 97 atoms): 47 to 56 s each on 16 vCPUs (AMD EPYC).", "rev-vdW-DF2 force constants of an adsorbate by finite differences in our DFT code (97 atoms): 641 s on 16 vCPUs (Intel Xeon)."]}